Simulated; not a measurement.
{"formula": "Sn2SeS3", "space_group": "P-1", "property": "spin–orbit splittings at the band edges", "method": {"name": "r²SCAN with spin–orbit coupling", "program": "dft", "known_error": "In our tests on 11 semiconductors with no atom heavier than tellurium, r²SCAN's split-off energies were typically 5% under the measured ones (in Carrier and Wei, arXiv:cond-mat/0403409), while its gaps are usually too narrow, and its spin splittings have had only one test against measurement (Sakano et al., arXiv:1205.3005)."}, "notes": ["The bands, and so the gap, were made self-consistent with spin–orbit coupling, with no atom moved.", "The crystal has an inversion, which with time reversal keeps every level twofold, so no band's spins are split.", "Coordinates of k are in the reciprocal axes of the conventional cell."], "caution": "The crystal's structure or ground state is in some doubt; see the notes after the results.", "values": {"r²SCAN_gap_without_the_coupling_eV": 1.13, "r²SCAN_gap_with_the_coupling_eV": 1.12, "valence_top_at": "zone-boundary point k = (0, 0.5, 0)", "conduction_bottom_at": "zone-boundary point k = (0.5, 0, 0)", "valence_spin_splitting_meV": 0, "valence_spin_splitting_coefficient_α_eV_Å": 0, "conduction_spin_splitting_meV": 0, "conduction_spin_splitting_coefficient_α_eV_Å": 0}, "structure": {"cell": {"a": 6.5, "b": 7.401, "c": 7.402, "alpha": 60.02, "beta": 89.59, "gamma": 73.06}, "sites": [["Sn", "2i", 0.0007, 0.2488, 0.0018], ["Sn", "2i", -0.001, 0.2479, 0.5], ["Se", "2i", 0.2623, 0.4941, 0.3756], ["S", "2i", 0.2363, 0.0038, 0.8712], ["S", "2i", 0.2366, 0.5037, 0.872], ["S", "2i", 0.2374, 0.0038, 0.3722]], "relaxed_in": "r²SCAN+rVV10", "starting_structure": "a calculated one from the Open Quantum Materials Database"}, "ground_state": {"method": "r²SCAN+rVV10", "program": "dft", "energy_above_hull_meV_per_atom": 8, "magnetic_order": "none"}, "notes_on_the_results": {"notes": ["Without the coupling, neither edge is a threefold level that lies clear of the other bands, so no split-off energy is given.", "The remaining notes are on the crystal's structure and ground state.", "At its size, the gap in r²SCAN+rVV10 is typically 20 to 40% too narrow, by our tests, and can be under half the real one."]}, "run_times": {"this_property": ["r²SCAN single point (12 atoms, 36 k-points): 11 s on 4 vCPUs (AMD EPYC).", "r²SCAN single point (12 atoms, 150 k-points): 11 s on 16 vCPUs (AMD EPYC).", "r²SCAN single point with band energies, 2 runs (12 atoms, 36 k-points): 9 s (bands at 60 k-points) and 12 s (bands at 155 k-points) on 16 vCPUs (AMD EPYC).", "r²SCAN single point with band energies (12 atoms, 36 k-points, bands at 15 k-points): 15 s on 4 vCPUs (AMD EPYC).", "r²SCAN+SOC single point with band energies (12 atoms, 36 k-points, with a search for the band edges over many further k-points): 15 s on 16 vCPUs (AMD EPYC).", "Together these used 14 vCPU-minutes."]}}